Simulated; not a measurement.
{"step": "CH2N* → CH2* + N*", "face": "tetragonal WSi₂(112)", "about": "Part of a network of reactions for the thermal atomic layer deposition of WSi2 on itself. The slab was cut from the crystal at rev-vdW-DF2's lattice (a = 3.226, c = 7.858 Å), and is 8.4 Å thick, with its lowest 57% of atoms held and Si outermost. In rev-vdW-DF2 it had the lowest surface energy of 19 endings of 9 low-index faces that aren't polar, each in its smallest cell, at chemical potentials midway between those of the film's equilibria with its two neighbouring solids. In rev-vdW-DF2's tests of this slab with Cl, CO and an adatom, a finer k-mesh than the energies' moved an energy of adsorption by up to 0.005 eV (0.3%), a wider cell (where the site was the same) by 0.04 eV (2.4%), and more held layers by 0.09 eV (5.5%), where the percentages are of those energies' mean size. Its outer atoms shift off their symmetric places, in patterns that lie within 0.02 eV a cell of one another. The film is taken to be this form of the crystal, though it may grow in another, or be amorphous.", "method": "Plane-wave PAW DFT in our DFT code. rev-vdW-DF2 made the structures and vibrations, from starts that learned potentials proposed, and r²SCAN+rVV10, optB88-vdW and RPBE are single points on those structures. optB88-vdW is close kin to rev-vdW-DF2, so their agreement shows little, and RPBE has no dispersion, so it binds large fragments too weakly. A star marks what is adsorbed. Each fragment is alone in its cell on a clean face, where a film that grows is crowded and rough. Energies are electronic, with no zero-point energy unless they say so. The slab is W24Si60, with its lowest 48 atoms held, in a cell of 1.24 nm² by 25 Å, with a dipole correction. Its k-mesh is 2×2 shifted for structures and 3×3 for energies, which are extrapolated from a Gaussian smearing of 0.2 eV. Each energy had a search for lower electronic states. rev-vdW-DF2's also tested for a magnet, and the other methods have spin only where it found one. Wavenumbers are with the slab held still, so by the reduced mass the stretch of a bond to one of its atoms is too low, by up to about half where that atom is much the lighter. Reactants and products are each at their lowest found, and apart, from runs that aren't among those timed here. Atoms count as bonded within 1.22 times the sum of their covalent radii plus 0.1 Å, and hollows of different stacking aren't told apart.", "search": "The learned potential PET-MAD began 18 scans and 40 guesses with the bonds half made, and refined the lowest, which it also tried at 24 other places. Another learned potential climbed from 32 copies of the lowest tops. DFT tried 1 of the lowest paths, and a lower one may exist. Moves between sites and conformers are taken to be faster than the step. One calculator jumped between all these structures, which is the likely cause of any warning on its trajectory's energy.", "known_errors": ["Against 15 barriers of small molecules on Ru, Rh, Ir and NiAl, derived from measurements (three are those of functionals that match molecular beams, one of them RPBE), the mean absolute error was 0.41 eV (46% of the mean size) in rev-vdW-DF2, 0.50 (55%) in r²SCAN+rVV10, 0.35 (39%) in optB88-vdW and 0.16 (18%) in RPBE. On average rev-vdW-DF2 put the 7 from the gas 0.56 eV (77%) too low, the 5 splittings on the surface 0.29 eV (31%) too low and the 3 recombinations 0.28 eV (22%) too high. In rev-vdW-DF2, 29 differences between them of over 0.2 eV (0.87 on average) were 58% off, and 86% had the right sign. So rev-vdW-DF2 missed our pass mark (0.2 eV and 25%, with differences under 50% off and 85% right in sign). RPBE met it. Trends between faces are barely tested. No measured case had a halogen, a precursor or a large ligand, or was on Mo or a silicide.", "A random 162 steps were searched again on PET-MAD alone, about three times as hard and from another seed. In rev-vdW-DF2 its top was over 0.1 eV lower (about 14% of a typical barrier) in 24, and that much higher in 11. Only 10 of the lower ones were converged saddles that lead to the products, and those were at most 0.5 eV lower.", "As a test of the program alone, VASP made r²SCAN+rVV10 single points on the same structures for 1099 steps of smaller fragments without spin. Its barriers differed from our DFT code's by a mean 0.004 eV (0.6% of their mean size), and by at most 0.03."], "outcome": "The top is a saddle that was converged on DFT's forces, with a negative curvature along its mode. DFT relaxations from its two sides gave the structures before and after it. Those could stop at 0.05 eV/Å, so either may be a shelf and no true minimum.", "top_above_the_reactants_eV": {"rev-vdW-DF2": 0.98, "r²SCAN+rVV10": 1.06, "optB88-vdW": 1.02, "RPBE": 1.05, "range": "0.08 eV, 8% of their mean size (0.08 eV without RPBE)"}, "reaction_energy_eV": {"rev-vdW-DF2": -0.44, "r²SCAN+rVV10": -0.52, "optB88-vdW": -0.46, "RPBE": -0.4, "range": "0.12 eV, 26% of their mean size (0.08 eV without RPBE)", "signs": "agree"}, "rates": {"about": "By transition-state theory, at kT/h over the highest in free energy of the top and the two sides, with no tunnelling, diffusion or count of equivalent paths. Where two fragments meet, a constant is per site, and is to be multiplied by both coverages. The adsorbate's atoms vibrate harmonically on a rigid slab, with imaginary modes and those under 50 cm⁻¹ raised to that, which understates the entropy of what is loosely bound.", "°C": [200, 300, 400], "forward": {"rev-vdW-DF2_zero_point_change_to_the_top_eV": -0.07, "rev-vdW-DF2_prefactor_over_the_top_at_300_°C_per_s": "8.9e+12", "log10_rate_constant_per_s": {"rev-vdW-DF2": [3.2, 4.9, 6.2], "r²SCAN+rVV10": [2.3, 4.2, 5.5], "optB88-vdW": [2.7, 4.5, 5.8], "RPBE": [2.3, 4.2, 5.6], "range": [0.9, 0.7, 0.7], "range_without_RPBE": [0.9, 0.7, 0.7]}}, "backward": {"rev-vdW-DF2_zero_point_change_to_the_top_eV": -0.02, "rev-vdW-DF2_prefactor_over_the_top_at_300_°C_per_s": "8.1e+12", "log10_rate_constant_per_s": {"rev-vdW-DF2": [-2.0, 0.6, 2.5], "r²SCAN+rVV10": [-3.8, -0.9, 1.2], "optB88-vdW": [-2.7, 0.1, 2.0], "RPBE": [-2.4, 0.3, 2.2], "range": [1.8, 1.5, 1.3], "range_without_RPBE": [1.8, 1.5, 1.3]}}}, "in_rev-vdW-DF2": {"apart": {"CH2N*": "C to 1 Si; N to 2 Si", "CH2*": "C to 2 Si", "N*": "N to 2 Si and 1 W"}, "along_the_path": {"before": {"eV_against_the_top_on_the_structures_mesh": -0.54, "parting_C1–N4_Å": 1.41, "bonded": "C to 1 W; N to 2 Si and 1 W"}, "top": {"eV_against_the_top_on_the_structures_mesh": 0.0, "parting_C1–N4_Å": 1.79, "bonded": "C to 1 Si and 1 W; N to 2 Si and 1 W"}, "after": {"eV_against_the_top_on_the_structures_mesh": -1.0, "parting_C1–N4_Å": 2.66, "bonded": "C to 1 Si and 1 W; N to 2 Si and 1 W"}}, "at_the_top": {"bonds_to_the_slab_Å": {"C1–Si(s)": [2.02], "C1–W(s)": [2.33], "N4–Si(s)": [1.79, 1.85], "N4–W(s)": [2.19]}, "own_bonds_Å": {"C1–H2": 1.1, "C1–H3": 1.1, "C1–N4": 1.79}, "bader_charge_e": -2.07, "bader_charges_e": {"C1": -0.53, "H2": 0.07, "H3": 0.06, "N4": -1.68}, "work_function_eV": {"clean": 4.63, "with_it": 4.41}, "d_band_centre_of_the_bonded_atoms_when_clean_eV": -0.31, "largest_move_of_a_slab_atom_Å": 0.57, "wavenumbers_cm-1": "580i 239 331 430 501 603 712 1019 1025 1307 2978 3071", "structure_Å": "C1 0.00 0.00 1.01; H2 0.39 -0.93 1.44; H3 -0.28 0.74 1.76; N4 1.58 0.67 0.47; W(s) 0.19 0.64 -1.22; Si(s) -1.64 -0.69 0.04; Si(s) 2.77 -0.27 -0.48; Si(s) 1.67 2.49 0.11"}}, "doubts": ["Some of these results are doubtful; see the notes after them."], "notes_on_the_results": {"doubts": ["CH2* moves distant atoms of the slab by up to 0.41 Å, so its energy may include a change of the face itself.", "The top moves distant atoms of the slab by up to 0.44 Å, so its energy may include a change of the face itself."]}, "run_times": ["a search for a fragment's poses with the learned potential PET-MAD (88 atoms): 362 s on 16 vCPUs (Intel Xeon).", "a search for a step's saddles with the learned potential PET-MAD (88 atoms): 785 s on 16 vCPUs (AMD EPYC).", "rev-vdW-DF2 search for a saddle and its ends in our DFT code, with the learned potential PET-MAD choosing the steps (88 atoms): 325 s on 16 vCPUs (AMD EPYC).", "rev-vdW-DF2 relaxation of a slab in our DFT code (84 atoms): 26 s on 16 vCPUs (AMD EPYC).", "rev-vdW-DF2 single point on a slab in our DFT code, with a search for lower electronic states, 3 runs (84 to 88 atoms): 16 to 212 s each on 16 vCPUs (AMD EPYC).", "r²SCAN+rVV10 single point on a slab in our DFT code, with a search for lower electronic states, 2 runs (84 to 88 atoms): 82 to 332 s each on 16 vCPUs (AMD EPYC, Intel Xeon).", "optB88-vdW single point on a slab in our DFT code, with a search for lower electronic states, 2 runs (84 to 88 atoms): 29 to 46 s each on 16 vCPUs (AMD EPYC).", "RPBE single point on a slab in our DFT code, with a search for lower electronic states, 2 runs (84 to 88 atoms): 19 to 50 s each on 16 vCPUs (AMD EPYC).", "searches for saddles and their ends with a learned potential, and not DFT (88 atoms): 10 s on one shared H100.", "rev-vdW-DF2 force constants of an adsorbate by finite differences in our DFT code (88 atoms): 403 s on 16 vCPUs (Intel Xeon)."]}